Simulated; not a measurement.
{"formula": "Cr3Si", "space_group": "Pm-3n", "property": "the elastic constants, and the bulk, shear and Young's moduli", "method": {"name": "small strains, starting from the crystal as relaxed in rev-vdW-DF2", "program": "VASP 6.6.1", "run_in": "rev-vdW-DF2", "as_run": ["VASP strained the relaxed crystal, in rev-vdW-DF2."], "in_general": "The cell is strained slightly along each independent direction, its atoms are relaxed, and the elastic constants are read from the stresses, in the ground state's own method and magnetic order. The moduli are Hill's means for a dense polycrystal at 0 K. They say how a perfect crystal gives at first, and nothing of when it yields or breaks. Our DFT code, VASP or ABINIT gives the forces and stresses, and our own scripts fit the constants to them. Outside our DFT code they also relax the atoms, and they correct VASP's stress for its cutoff."}, "notes": ["VASP strained the relaxed crystal, in rev-vdW-DF2."], "values": {"bulk_modulus_in_GPa": 255, "shear_modulus_in_GPa": 157, "Young's_modulus_in_GPa": 390}, "structure": {"cell": {"a": 4.492}, "sites": [["Cr", "6c", 0.25, 0, 0.5], ["Si", "2a", 0, 0, 0]], "relaxed_in": "rev-vdW-DF2", "starting_structure": "a measured one from the Crystallography Open Database"}, "notes_on_the_results": {"notes": ["Elastic constants in GPa (atoms relaxed under strains of about 2%): C₁₁ = 494, C₁₂ = 135, C₄₄ = 143.", "A polycrystal, by Hill's mean: bulk modulus 255 GPa, shear modulus 157 GPa, Young's modulus 390 GPa, Poisson's ratio 0.24."]}, "run_times": {"this_calculation": ["The learned potential PET-OMat, finite-difference Hessian to precondition DFT's relaxation, 2 runs (8 atoms): 9 s each on 4 vCPUs (AMD EPYC).", "VASP, rev-vdW-DF2 relaxation in a fixed cell for the elastic constants, 2 runs (8 atoms, 15×15×15 k-mesh, 3 steps): 15 to 20 min each on 16 vCPUs (AMD EPYC).", "Together these used 9.3 vCPU-hours."]}}